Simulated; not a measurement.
{"formula": "CaMgAu4Sn2", "space_group": "R-3m", "property": "optical response and colour of a metal", "method": {"name": "r²SCAN", "program": "dft", "known_error": "In our tests on 21 metals, its reflectance near 633 nm missed the measured one by 4 percentage points in the median, but by 19 to 28 in copper, TiN and AuAl₂, and in an earlier test by 38 in VN."}, "notes": ["The spectrum is that of independent particles, without local fields or spin–orbit coupling. The free electrons' damping isn't calculated, but taken as 0.1 eV. The transitions between bands are smeared by 0.1 eV, and their lifetimes, which would smooth peaks and dips, are left out.", "A reflectance is a flat surface's at normal incidence, and the colour is that of its mirror reflection in daylight. They and ε are means over polarisations. The film is free-standing and has that mean ε, and the sunlight is AM1.5G. The sphere is far smaller than the wavelength, and a value for a range is a mean over photon energy.", "r²SCAN puts the filled d bands of Au too high, so any transitions from them begin too low, in a true metal by some tenths of an eV.", "The lowest plasmon is taken as the first energy at which ε₁ rises through zero with an ε₂ under 2, or under 5 if that zero is sharp. The strongest peak of energy loss can lie far higher. Over 8 eV ε₁ often grazes zero, so the plasmon can be many eV wide, and another zero could have counted. Its energy hasn't been tested against measurement."], "values": {"unscreened_plasma_energy_of_free_electrons_eV": 5.09, "least_unscreened_plasma_energy_over_polarisations_eV": 4.69, "polarisation_of_plasmon_and_onset": "across c", "lowest_plasmon_eV": 12.1, "interband_onset_eV": null, "reflectance_percent": {"450 nm": 61, "550 nm": 68, "633 nm": 70, "650 nm": 71}, "permittivity_at_633_nm": {"ε1": -13, "ε2": 20}, "interband_ε2": {"0.5 eV": 107, "0.75 eV": 101, "1 eV": 44, "1.25 eV": 30, "1.5 eV": 28, "2 eV": 20, "3 eV": 11, "5 eV": 4.4}, "plasmonic_quality_−ε1/ε2_at_633_nm": 0.62, "colour_CIELAB": {"L*": 86, "a*": 1, "b*": 5, "C*": 5}, "sunlight_absorbed_by_an_opaque_piece_percent": 29, "daylight_through_a_10_nm_film_percent": 23, "width_of_hyperbolic_range_eV": 0.0, "absorption_of_a_small_sphere_in_water_um2_per_um3": {"400 to 700 nm": 16, "700 to 1350 nm": 3.4}, "mean_interband_ε2_from_800_to_2500_nm": 60}, "structure": {"cell": {"a": 4.747, "c": 25.871}, "sites": [["Ca", "3a", 0, 0, 0], ["Mg", "3b", 0, 0, 0.5], ["Au", "6c", 0, 0, 0.1424], ["Au", "6c", 0, 0, 0.3928], ["Sn", "6c", 0, 0, 0.2527]], "relaxed_in": "r²SCAN", "starting_structure": "a calculated one from the Alexandria database"}, "ground_state": {"method": "r²SCAN", "program": "dft", "energy_above_hull_meV_per_atom": 57, "magnetic_order": "none"}, "notes_on_the_results": {"notes": ["The free electrons' plasma energy is 5.09 eV (5.3 across c and 4.7 along c). The plasmon is given for light polarised across c, where the crystal conducts best. With the transitions between bands, the lowest plasmon lies at 12.10 eV, where that polarisation's ε₁ rises through zero and ε₂, with the free electrons' part, is 1.1.", "Up to 8 eV, the mean ε₂ of the transitions between bands has a local peak of 121 at 0.6 eV. For light polarised across c, the ε₂ of the transitions between bands is already over 1 at 0.3 eV, the lowest energy that is looked at, so no onset is given. A clear window, in which it stays under 1 just above the plasmon, is looked for only where the plasmon lies under 5 eV.", "At 633 nm, by axis, ε is −16 + 15i across c and −5.4 + 30i along c. Depending on the polarisation, it reflects 74% across c and 63% along c, a contrast of 10 points by the unrounded values.", "The absorption of a small sphere of it in water has no strong, clear peak between 0.5 and 5 eV, but rises to 111 μm² per μm³ by 5 eV. The sphere's plasmon needs ε₁ near −3.5 and a small ε₂.", "From 1.26 eV to 1.65 eV, ε₁ is negative for one polarisation and positive for another. But to count as hyperbolic it has to be larger in size than ε₂ in both, and no such range is 0.05 eV wide. Within that stretch it comes nearest at 1.44 eV, where ε is −29 + 29i across c and 7.2 + 29i along c."]}, "run_times": {"this_property": ["r²SCAN single point with independent-particle optics (8 atoms, 392 k-points, 117 bands, k·p interpolation between the k-points): 73 s on 4 vCPUs (AMD EPYC)."]}}